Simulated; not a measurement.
{"formula": "La2Pt4AuGe3", "space_group": "P-4m2", "property": "Bader charges", "method": {"name": "r²SCAN, with Bader's analysis of the density", "program": "our DFT code", "known_error": "In our tests on over 100 crystals, our DFT code's and VASP's mean charges of an element differed by 0.01 e in the median, and by about 0.3 e at most, in perchlorates, where our DFT code's match a calculation with all the electrons."}, "notes": ["Sites are numbered by element in the order of the structure's list, and are given only where an element's atoms differ by 0.05 e or more.", "A Bader charge is not an oxidation state: in a salt it's usually smaller, and in an alloy it also counts how the atoms share the space.", "Our own script averages the atoms' charges, and gives any maximum of the density on a bond between two like atoms of a non-metal or metalloid to those atoms.", "Electrons between the atoms, as in an electride, count as an atom's unless the density has a maximum there.", "The values leave out spin–orbit coupling."], "values": {"mean_charges_e": {"La": 1.71, "Pt": -0.97, "Au": -0.44, "Ge": 0.3}, "charges_of_unlike_sites_e": {"Pt1": -0.89, "Pt2": -0.91, "Pt3": -1.04, "Ge1": 0.13, "Ge2": 0.39}, "mean_basin_volumes_Å3": {"La": 21.0, "Pt": 22.6, "Au": 20.3, "Ge": 15.6}}, "structure": {"cell": {"a": 4.387, "c": 10.368}, "sites": [["La", "2g", 0, 0.5, 0.2554], ["Pt", "1a", 0, 0, 0], ["Pt", "1b", 0.5, 0.5, 0], ["Pt", "2g", 0, 0.5, 0.6446], ["Au", "1c", 0.5, 0.5, 0.5], ["Ge", "1d", 0, 0, 0.5], ["Ge", "2g", 0, 0.5, 0.8774]], "relaxed_in": "r²SCAN", "starting_structure": "a calculated one from the Alexandria database"}, "ground_state": {"method": "r²SCAN", "program": "our DFT code", "energy_above_hull_meV_per_atom": 60, "magnetic_order": "none"}, "run_times": {"this_property": ["Our DFT code, r²SCAN single point with Bader charges (10 atoms, 432 k-points): 51 s on 4 vCPUs (AMD EPYC)."]}}